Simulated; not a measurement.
{"material": "amorphous SiO₂/largely crystalline HfO₂ with an oxide layer of 75% Sn and 25% Ca", "family": "dipole layers between amorphous silica and largely crystalline hafnia", "design": {"dopant": "Ca", "codopant": "Sn", "share": 75}, "added_cations_1e14_per_cm2": {"Ca": 1.81, "Sn": 5.44}, "method": "Learned potentials made this structure. NEP89 quenched the two films, and PET-MAD relaxed them, and then, with every mass set to 25 u, melted the middle of the stack at 5000 K, held it at 3200 K for 4.5 ps, cooled it to 1400 K in 9 ps and then to 100 K, and relaxed it. r²SCAN at 500 eV (PAW, Γ point, dipole correction) then relaxed it for up to 12 steps, towards 0.12 eV/Å. Atoms tagged 0 stayed where the potentials put them, and those tagged 2 moved as one body. The undoped stacks' and crystalline oxides' values were calculated beforehand in the DFT code, with the same PAW files. A threshold shift is the vacuum step of a blank, which is the same stack with a layer of HfO₂, less this stack's.", "check_against_measurements": "This method missed its check: for six elements, differences between mean shifts were 0.32 V off, where 0.25 was allowed and predicting no change gives 0.44. That supports a large change's direction, and not its size. The other quantities are unchecked. No measured shift was compared for Ca. No measured shift was compared for Sn.", "limits": "There is no silicon channel, gate metal or fixed charge, and the layer was put at the interface by hand. The potentials have no explicit long-range electrostatics. PET-MAD's energies favour large dipoles more than r²SCAN's do, so it probably exaggerates differences between layers. The slab's free faces can set its gap. The melt's height is fixed by an assumed volume for each oxide, which the added thickness mostly repeats.", "note": "This is one small glass. Its step scatters from glass to glass by 0.6 to 1.2 V, depending on the layer, so only the mean of many is a prediction. A state's shares are as the DFT code divides it among the atoms, and another division would give other shares.", "zero_of_the_shifts": "The blank only adds HfO₂ to HfO₂, which should shift nothing, yet its vacuum step lies 0.26 ± 0.05 V from that of the stack with no layer, for an unknown cause. So the zero of these shifts is unsure by about that much, and those from the blank were mostly more negative than the measured ones. This layer's mean shift is negative from the blank and positive from the stack with no layer, so the calculation doesn't show which way it moves a threshold.", "threshold_shift_of_all_cells_V": {"mean": -0.205, "standard_error": 0.081, "cells": 120, "mean_from_the_stack_with_no_layer": 0.043}, "r2SCAN": {"vacuum_step_hafnia_less_silica_eV": -0.771, "slab_gap_eV": 1.528, "highest_filled_state_shares": {"O": 0.96, "Si": 0.0, "Hf": 0.04, "Sn": 0.0, "Ca": 0.0}, "lowest_empty_state_shares": {"O": 0.57, "Si": 0.02, "Hf": 0.04, "Sn": 0.37, "Ca": 0.0}, "threshold_shift_V": -0.847, "largest_force_left_eV_per_angstrom": 3.048, "dopants": {"Ca": {"effective_coordination_number": 4.06, "oxygen_bond_angstrom": 2.293, "share_of_its_oxygens_on_Si": 0.33, "share_of_its_oxygens_on_Hf": 0.78}, "Sn": {"effective_coordination_number": 4.69, "oxygen_bond_angstrom": 2.032, "share_of_its_oxygens_on_Si": 0.32, "share_of_its_oxygens_on_Hf": 0.55}}, "Si_O_Si_bridges": 41, "oxygens_on_one_Si": 14, "O_O_bonds": 0}, "structure_from_the_learned_potentials": {"cell_angstrom": [10.5, 10.5, 29.0], "elements": "O O O O Si O Si O O O O O Si O O Si Si Si O Si Si O O O Si O Si O O Si O O O Si O O O O O Si Si O O Si O O O O O Si Si O O O O O O Si Si O Si O O O Si Si O O Si O O Si O O Hf Hf O O O O O O O O O Hf Hf O Hf O Hf Hf Hf Hf O O Hf O Hf O O O O O O O O Hf Hf O Hf Hf Hf O O O Hf O O O O O O Hf O Hf O O O O O O Hf Hf O O O Hf O O O O Hf Hf O O Sn Sn O Ca Sn O O O O Sn O O O Sn O O Ca O O Sn", "tags": "1011000011011110101110010000111011011111000100010111010000001110010100101121121211222112121112222122121112122222112222212112111112122121111222121111111111111111111111", "positions_angstrom": [[4.329, 8.72, 9.49], [8.443, 6.073, 7.718], [7.506, 5.452, 12.52], [3.559, 8.904, 16.506], [9.724, 2.888, 8.2], [2.887, 0.908, 7.904], [4.263, 3.494, 6.872], [10.034, 6.24, 5.708], [2.515, 7.148, 10.389], [2.655, 1.949, 13.096], [4.219, 4.968, 6.205], [4.622, 4.868, 12.568], [3.486, 1.804, 9.151], [1.429, 3.934, 11.958], [2.651, 10.237, 18.663], [7.697, 0.242, 5.729], [1.739, 2.327, 11.812], [8.454, 5.959, 6.085], [5.862, 2.874, 11.311], [1.158, 4.742, 13.337], [3.973, 6.07, 13.397], [3.634, 6.554, 8.067], [2.22, 6.694, 5.902], [0.941, 9.227, 9.899], [1.938, 1.7, 6.818], [7.77, 4.581, 5.495], [6.352, 8.117, 5.989], [4.83, 7.526, 5.844], [7.321, 4.597, 9.496], [5.178, 9.934, 10.105], [9.063, 3.512, 11.67], [3.028, 2.708, 6.116], [8.918, 8.828, 8.924], [8.71, 5.313, 9.147], [8.655, 2.882, 7.012], [9.285, 1.954, 9.478], [2.622, 9.401, 11.862], [4.162, 9.744, 14.107], [1.016, 3.784, 14.617], [9.295, 1.983, 11.121], [7.491, 9.409, 8.372], [9.236, 10.458, 5.286], [0.541, 7.594, 7.803], [3.543, 5.783, 19.059], [6.641, 9.567, 5.257], [3.904, 3.24, 8.464], [10.012, 4.357, 8.834], [6.733, 9.785, 9.735], [6.643, 8.289, 7.572], [3.929, 7.12, 9.559], [9.003, 5.114, 11.945], [2.527, 2.09, 10.405], [7.672, 0.173, 7.363], [0.442, 7.793, 11.953], [0.144, 10.117, 7.57], [0.609, 8.67, 5.402], [5.844, 3.1, 6.701], [0.024, 8.908, 8.651], [0.727, 7.261, 6.203], [7.322, 1.73, 5.177], [1.648, 8.35, 11.07], [0.289, 1.577, 11.668], [2.378, 5.793, 13.628], [1.306, 0.767, 5.645], [0.179, 10.134, 5.94], [3.994, 9.098, 12.673], [0.671, 2.4, 7.618], [9.201, 6.001, 10.564], [3.73, 6.478, 6.469], [7.495, 7.1, 5.443], [4.706, 0.877, 9.636], [7.357, 3.101, 6.083], [3.962, 1.16, 16.152], [4.128, 3.612, 15.089], [7.429, 7.122, 23.395], [0.812, 3.628, 19.653], [8.225, 2.942, 16.508], [8.576, 1.873, 23.823], [5.029, 3.282, 17.896], [8.903, 3.624, 22.01], [7.389, 1.892, 19.324], [10.435, 9.084, 20.182], [3.326, 5.369, 23.82], [0.929, 3.62, 21.817], [0.89, 8.872, 23.775], [3.6, 1.737, 18.248], [9.013, 1.772, 18.056], [8.578, 8.871, 23.823], [6.058, 3.504, 19.666], [6.177, 3.625, 21.81], [2.354, 2.411, 15.297], [5.11, 4.696, 16.362], [8.652, 8.762, 17.158], [7.429, 3.623, 23.396], [3.332, 8.876, 23.819], [6.136, 8.874, 23.764], [4.768, 8.875, 22.29], [2.313, 2.828, 17.232], [10.02, 8.873, 22.301], [3.331, 1.873, 23.819], [6.509, 0.641, 14.316], [3.648, 3.623, 22.002], [6.667, 8.56, 16.113], [6.814, 8.202, 13.075], [0.167, 0.758, 17.962], [3.652, 7.123, 22.01], [5.093, 9.038, 20.131], [4.768, 1.875, 22.289], [7.432, 0.121, 23.396], [0.887, 1.874, 23.778], [10.02, 1.874, 22.302], [2.182, 3.621, 23.4], [6.429, 0.06, 19.67], [2.2, 2.018, 19.731], [8.901, 7.126, 22.005], [6.131, 5.374, 23.767], [2.182, 7.123, 23.4], [6.178, 7.121, 21.808], [0.93, 7.126, 21.816], [4.683, 5.168, 20.076], [3.651, 0.126, 22.003], [2.946, 7.3, 19.307], [4.136, 7.502, 12.661], [2.186, 0.122, 23.401], [8.9, 7.317, 15.07], [3.955, 8.81, 18.51], [4.256, 5.977, 17.599], [10.085, 1.874, 20.163], [1.265, 0.747, 15.374], [0.884, 5.377, 23.768], [7.908, 9.584, 18.814], [8.574, 5.376, 23.819], [4.765, 5.372, 22.292], [5.197, 10.158, 15.745], [6.136, 1.876, 23.763], [7.285, 4.701, 18.751], [10.217, 5.214, 20.248], [8.547, 4.948, 17.363], [0.212, 8.686, 17.202], [8.904, 0.123, 22.01], [0.93, 0.122, 21.82], [6.179, 0.122, 21.81], [0.904, 0.274, 19.701], [10.016, 5.376, 22.295], [8.525, 0.313, 16.54], [9.219, 9.764, 13.639], [10.193, 8.04, 13.73], [8.693, 1.605, 14.913], [5.3, 10.458, 17.947], [0.465, 7.113, 19.369], [1.626, 9.5, 16.1], [8.951, 6.833, 17.819], [10.18, 5.522, 13.07], [4.929, 6.273, 14.76], [5.123, 6.283, 10.188], [7.425, 10.061, 12.837], [9.98, 3.641, 18.094], [2.204, 4.923, 19.074], [4.931, 1.76, 20.077], [6.05, 4.763, 11.065], [1.409, 8.281, 14.587], [7.017, 5.391, 15.941], [4.884, 2.491, 13.139], [8.146, 0.973, 11.669], [5.193, 9.882, 11.765], [6.905, 7.051, 14.7]]}, "structure_after_r2SCAN": {"cell_angstrom": [10.5, 10.5, 29.0], "elements": "O O O O Si O Si O O O O O Si O O Si Si Si O Si Si O O O Si O Si O O Si O O O Si O O O O O Si Si O O Si O O O O O Si Si O O O O O O Si Si O Si O O O Si Si O O Si O O Si O O Hf Hf O O O O O O O O O Hf Hf O Hf O Hf Hf Hf Hf O O Hf O Hf O O O O O O O O Hf Hf O Hf Hf Hf O O O Hf O O O O O O Hf O Hf O O O O O O Hf Hf O O O Hf O O O O Hf Hf O O Sn Sn O Ca Sn O O O O Sn O O O Sn O O Ca O O Sn", "tags": "1011000011011110101110010000111011011111000100010111010000001110010100101121121211222112121112222122121112122222112222212112111112122121111222121111111111111111111111", "positions_angstrom": [[4.302, 8.74, 9.396], [8.443, 6.073, 7.718], [7.478, 5.527, 12.577], [3.778, 8.558, 16.184], [9.724, 2.888, 8.2], [2.887, 0.908, 7.904], [4.263, 3.494, 6.872], [10.034, 6.24, 5.708], [2.533, 7.158, 10.401], [2.603, 1.973, 13.106], [4.219, 4.968, 6.205], [4.494, 4.882, 12.485], [3.488, 1.809, 9.14], [1.464, 3.983, 11.937], [2.549, 9.67, 18.185], [7.697, 0.242, 5.729], [1.742, 2.375, 11.792], [8.454, 5.959, 6.085], [5.877, 2.879, 11.336], [1.154, 4.812, 13.292], [3.946, 6.088, 13.386], [3.634, 6.554, 8.067], [2.22, 6.694, 5.902], [0.904, 9.218, 9.924], [1.938, 1.7, 6.818], [7.77, 4.581, 5.495], [6.352, 8.117, 5.989], [4.83, 7.526, 5.844], [7.309, 4.599, 9.51], [5.167, 9.938, 10.002], [8.997, 3.557, 11.68], [3.028, 2.708, 6.116], [8.916, 8.821, 8.922], [8.697, 5.31, 9.141], [8.655, 2.882, 7.012], [9.29, 1.966, 9.481], [2.635, 9.441, 11.778], [4.284, 10.043, 13.871], [1.053, 3.892, 14.609], [9.284, 2.048, 11.109], [7.491, 9.409, 8.372], [9.236, 10.458, 5.286], [0.541, 7.594, 7.803], [3.636, 5.502, 18.9], [6.641, 9.567, 5.257], [3.904, 3.24, 8.464], [10.012, 4.357, 8.834], [6.742, 9.794, 9.731], [6.643, 8.289, 7.572], [3.928, 7.137, 9.537], [8.97, 5.16, 11.954], [2.531, 2.081, 10.403], [7.672, 0.173, 7.363], [0.499, 7.805, 12.037], [0.144, 10.117, 7.57], [0.609, 8.67, 5.402], [5.844, 3.1, 6.701], [0.024, 8.908, 8.651], [0.727, 7.261, 6.203], [7.322, 1.73, 5.177], [1.652, 8.348, 11.065], [0.271, 1.66, 11.699], [2.325, 5.918, 13.612], [1.306, 0.767, 5.645], [0.179, 10.134, 5.94], [3.991, 9.163, 12.594], [0.671, 2.4, 7.618], [9.168, 6.017, 10.562], [3.73, 6.478, 6.469], [7.495, 7.1, 5.443], [4.732, 0.899, 9.59], [7.357, 3.101, 6.083], [3.429, 0.699, 16.053], [4.181, 3.417, 15.17], [7.495, 6.74, 23.112], [0.913, 3.268, 19.353], [8.753, 2.478, 15.92], [8.643, 1.491, 23.54], [4.805, 3.006, 17.739], [8.969, 3.242, 21.727], [7.428, 1.542, 18.918], [10.43, 8.712, 19.87], [3.392, 4.987, 23.538], [0.995, 3.238, 21.534], [0.956, 8.49, 23.493], [3.55, 1.427, 18.064], [9.169, 1.426, 17.822], [8.644, 8.489, 23.54], [6.042, 3.124, 19.371], [6.243, 3.243, 21.528], [2.265, 2.412, 15.248], [5.324, 4.56, 16.316], [8.64, 8.296, 16.87], [7.495, 3.241, 23.114], [3.398, 8.494, 23.537], [6.202, 8.492, 23.482], [4.834, 8.493, 22.007], [2.106, 2.591, 17.201], [10.086, 8.491, 22.018], [3.398, 1.491, 23.536], [6.83, 0.552, 14.305], [3.714, 3.241, 21.719], [6.657, 8.291, 15.749], [7.012, 8.145, 12.764], [0.41, 0.411, 17.639], [3.719, 6.741, 21.727], [5.064, 8.714, 19.782], [4.834, 1.493, 22.007], [7.498, -0.26, 23.114], [0.954, 1.492, 23.495], [10.086, 1.492, 22.019], [2.248, 3.239, 23.117], [6.436, -0.302, 19.402], [2.277, 1.522, 19.593], [8.967, 6.744, 21.722], [6.198, 4.992, 23.484], [2.248, 6.741, 23.118], [6.245, 6.739, 21.526], [0.997, 6.744, 21.533], [4.838, 4.866, 19.822], [3.718, -0.256, 21.72], [2.905, 6.97, 19.136], [4.17, 7.581, 12.765], [2.252, -0.26, 23.119], [8.976, 7.352, 14.944], [4.052, 8.244, 18.134], [4.445, 5.955, 17.5], [10.152, 1.439, 19.802], [0.627, 0.92, 15.071], [0.95, 4.995, 23.486], [7.771, 9.11, 18.504], [8.64, 4.994, 23.537], [4.832, 4.99, 22.009], [5.15, 9.855, 15.654], [6.202, 1.494, 23.481], [7.023, 4.018, 17.75], [10.334, 4.806, 19.951], [8.656, 4.618, 16.803], [0.149, 8.372, 16.842], [8.971, -0.259, 21.728], [0.996, -0.26, 21.538], [6.246, -0.26, 21.527], [0.995, -0.163, 19.514], [10.082, 4.994, 22.013], [8.724, -0.104, 16.409], [9.273, 9.844, 13.566], [10.405, 8.152, 13.85], [8.935, 0.956, 14.815], [5.253, 10.253, 17.701], [0.511, 6.732, 19.138], [1.526, 9.82, 16.318], [8.992, 6.369, 17.587], [10.171, 5.528, 13.043], [4.987, 6.112, 14.69], [5.144, 6.363, 10.206], [7.366, 10.036, 12.667], [9.925, 3.314, 17.87], [2.382, 4.536, 18.873], [5.01, 1.435, 19.799], [5.953, 4.748, 11.003], [1.598, 8.877, 14.528], [7.176, 5.104, 15.431], [4.867, 2.422, 13.116], [8.203, 0.993, 11.682], [5.204, 9.853, 11.644], [7.018, 6.783, 14.236]]}, "run_times": ["melt and quench of 2 cells with the learned potential PET-MAD, 64 runs (166 atoms): 2,030 to 5,473 s each on 4 vCPUs (AMD EPYC, Intel Xeon).", "r²SCAN relaxation, 126 runs (166 atoms): 122 to 878 s each on 16 vCPUs (AMD EPYC, Intel Xeon).", "HSE06 single point, 4 runs (166 atoms): 543 to 712 s each on 16 vCPUs (AMD EPYC, Intel Xeon)."]}